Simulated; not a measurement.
{"formula": "BaPd3Te2", "space_group": "C2/m", "property": "electric field gradients and quadrupole couplings", "method": {"name": "r²SCAN", "program": "our DFT code", "known_error": "In our tests on 74 crystals, 83 quadrupole couplings of various elements lay typically 10% from the measured ones, and within 25% four times in five, though small ones can be far off."}, "notes": ["The gradients are for atoms at rest. Vzz is the tensor's principal value of largest size. A coupling is the size of eQVzz/h, for the isotope's tabulated quadrupole moment Q (Stone, IAEA, INDC(NDS)-0833, 2021). A site's number counts its element's sites in the structure's order.", "Spin–orbit coupling is left out, which can move the gradients at and beside Te. In our tests it moved some heavy elements' by next to nothing, and Bi's in Bi₂Se₃ by over half."], "caution": "Some of these results are doubtful; see the notes after them.", "values": {"sites": {"Ba": {"Vzz_1e21_V_per_m2": -3.85, "asymmetry": 0.79, "Vzz_axis": "at 42° to its shortest bond (to Pd)", "isotope": "137Ba", "quadrupole_coupling_size_MHz": 22.0, "highest_NQR_line_MHz": 12.1}, "Pd1": {"Vzz_1e21_V_per_m2": 3.53, "asymmetry": 0.18, "isotope": "105Pd", "quadrupole_coupling_size_MHz": 56.3, "highest_NQR_line_MHz": 16.8}, "Pd2": {"Vzz_1e21_V_per_m2": 3.83, "asymmetry": 0.72, "isotope": "105Pd", "quadrupole_coupling_size_MHz": 61.1, "highest_NQR_line_MHz": 16.9}, "Pd3": {"Vzz_1e21_V_per_m2": 2.9, "asymmetry": 0.34, "isotope": "105Pd", "quadrupole_coupling_size_MHz": 46.2, "highest_NQR_line_MHz": 13.6}, "Te1": {"Vzz_1e21_V_per_m2": -11.2, "asymmetry": 0.75}, "Te2": {"Vzz_1e21_V_per_m2": -2.11, "asymmetry": 0.45}}}, "structure": {"cell": {"a": 16.993, "b": 4.592, "c": 8.318, "beta": 115.26}, "sites": [["Ba", "4i", 0.1388, 0, 0.0755], ["Pd", "4i", 0.0561, 0, 0.4055], ["Pd", "4i", 0.3084, 0, 0.5838], ["Pd", "4i", 0.3927, 0, 0.3695], ["Te", "4i", 0.1962, 0, 0.7188], ["Te", "4i", 0.485, 0, 0.7644]], "relaxed_in": "r²SCAN", "starting_structure": "a calculated one from the Alexandria database"}, "ground_state": {"method": "r²SCAN", "program": "our DFT code", "energy_above_hull_meV_per_atom": 104, "magnetic_order": "none"}, "notes_on_the_results": {"notes": ["The gradient at Pd1, Pd2 and Pd3 is what is left of large parts that cancel. In our repeats of gradients over 0.3 × 10²¹ V/m² that passed our other checks, our DFT code's and VASP's sizes differed by over a quarter at 3 of 36 sites of Pd and 12 of 55 of Pt.", "At Pd1, Pd2, Pd3, Te1 and Te2, a coarser mesh of k-points may change the gradient by up to a quarter, or by 0.04 × 10²¹ V/m² where it is small."]}, "run_times": {"this_property": ["Our DFT code, r²SCAN single point with electric field gradients, 2 runs (12 atoms): 21 s (324 k-points) and 40 s (768 k-points) on 16 vCPUs (Intel Xeon)."]}}